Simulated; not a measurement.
{"formula": "Ca6PdSb2", "space_group": "P-62m", "property": "plasma frequency and Fermi velocity", "method": {"name": "r²SCAN+rVV10", "program": "The DFT code and BoltzTraP2 26.3.1", "known_error": "In our tests on 28 metals, its plasma frequencies missed the measured ones by 13% in the median and were mostly too high, most of all in the magnets Fe and FeSn, at 1.7 and 2.6 times the measured."}, "notes": ["BoltzTraP2 interpolated the bands from 3000 irreducible k-points. The sums over the Fermi surface are at 300 K, without spin–orbit coupling. The plasma frequency is Drude's, unscreened. All electrons are taken to have one mean free path λ, which isn't calculated. Correlations that make electrons heavier are left out.", "These are the figures of the magnetic order that is given, and can change much with that order."], "caution": "The crystal's structure or ground state is in some doubt; see the notes after the results.", "structure": {"cell": {"a": 8.281, "c": 4.499}, "sites": [["Ca", "3f", 0.4094, 0, 0], ["Ca", "3g", 0.7546, 0, 0.5], ["Pd", "1a", 0, 0, 0], ["Sb", "2d", "1/3", "2/3", 0.5]], "relaxed_in": "r²SCAN+rVV10", "starting_structure": "a calculated one from the Alexandria database"}, "values": {"plasma_frequency_eV": 1.55, "rms_fermi_velocity_1e5_m_per_s": 2.41, "resistivity_times_mean_free_path_1e-16_ohm_m2": 59.2, "lowest_plasma_frequency_eV": 0.89, "highest_plasma_frequency_eV": 2.36, "resistivity_times_mean_free_path_along_best_axis_1e-16_ohm_m2": 30.2, "resistivity_times_mean_free_path_along_worst_axis_1e-16_ohm_m2": 114, "spin_polarisation_of_current_percent": 2}, "ground_state": {"method": "r²SCAN+rVV10", "program": "dft", "energy_above_hull_meV_per_atom": 51, "magnetic_order": "ferromagnetic", "kind_of_order_is_decided_in_this_method": false}, "notes_on_the_results": {"notes": ["The plasma frequency is 0.89 eV in the ab plane and 2.36 along c, with a root mean square of 1.55.", "The resistivity times λ is 114 × 10⁻¹⁶ Ω m² in the ab plane and 30.2 along c, with a harmonic mean of 59.2.", "The mean plasma frequency is 1.10 eV for the majority spin and 1.08 eV for the minority spin, which add in squares. In these sums the two spins have 0.05 and 0.41 states per eV and atom, with root-mean-square velocities of 5.04 and 1.80 × 10⁵ m/s. With one relaxation time, the current's spin polarisation is 2%, in favour of the majority spin.", "The remaining notes are on the crystal's structure and ground state.", "The magnetic order is undecided, since a rougher run with opposed spins, which are slight within the atomic spheres, ended near or below parallel spins and wasn't followed up. DFT often gives a metal weak moments that the real one lacks, so this one's may not be real."]}, "run_times": {"this_property": ["r²SCAN+rVV10 single point with band energies, 14 runs (9 atoms, 396 k-points, spin-polarised): from 22 s (bands at 42 k-points) to 91 s (bands at 1,000 k-points) on 16 vCPUs, summing to 13 min.", "BoltzTraP2, band interpolation and Boltzmann transport, 6 runs (9 atoms, 8 bands): from 3 s (42 irreducible k-points) to 85 s (3,000 irreducible k-points) on 4 vCPUs (AMD EPYC), summing to 1.9 min.", "Together these used 3.6 vCPU-hours."]}}